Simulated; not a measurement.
{"formula": "Ag2In2SiSe6", "space_group": "Cc", "property": "Bader charges", "method": {"name": "r²SCAN+rVV10, with Bader's analysis of the density", "program": "our DFT code", "known_error": "In our tests on over 100 crystals, our DFT code's and VASP's mean charges of an element differed by 0.01 e in the median, and by about 0.3 e at most, in perchlorates, where our DFT code's match a calculation with all the electrons."}, "notes": ["Sites are numbered by element in the order of the structure's list, and are given only where an element's atoms differ by 0.05 e or more.", "A Bader charge is not an oxidation state: in a salt it's usually smaller, and in an alloy it also counts how the atoms share the space.", "Our own script averages the atoms' charges, and gives any maximum of the density on a bond between two like atoms of a non-metal or metalloid to those atoms.", "The remaining notes are on the crystal's structure and ground state.", "r²SCAN+rVV10 puts Cu's and Ag's filled d levels too high, so such a compound's gap is typically 0.6 to 1.1 eV too narrow, and can close."], "structure": {"cell": {"a": 12.702, "b": 7.45, "c": 12.642, "beta": 109.45}, "sites": [["Ag", "4a", 0, 0.0918, 0], ["Ag", "4a", 0.2013, 0.2931, 0.6633], ["In", "4a", 0.0198, 0.4047, 0.3087], ["In", "4a", 0.3376, 0.0598, 0.0079], ["Si", "4a", 0.2723, 0.2356, 0.25], ["Se", "4a", 0.0107, 0.2617, 0.494], ["Se", "4a", 0.1962, 0.0058, 0.8043], ["Se", "4a", 0.1976, 0.2674, 0.0619], ["Se", "4a", 0.2285, 0.4796, 0.335], ["Se", "4a", 0.392, 0.2391, 0.6214], ["Se", "4a", 0.4598, 0.2466, 0.2946]], "relaxed_in": "r²SCAN+rVV10", "starting_structure": "a calculated one from the Materials Project"}, "values": {"mean_charges_e": {"Ag": 0.36, "In": 1.14, "Si": 2.29, "Se": -0.88}, "charges_of_unlike_sites_e": {"Se1": -0.71, "Se2": -1.0, "Se3": -0.96, "Se4": -0.94, "Se5": -0.69, "Se6": -1.0}, "mean_basin_volumes_Å3": {"Ag": 22.4, "In": 20.0, "Si": 7.7, "Se": 31.6}}, "ground_state": {"method": "r²SCAN+rVV10", "program": "our DFT code", "energy_above_hull_meV_per_atom": 0, "magnetic_order": "none"}, "run_times": {"this_property": ["Our DFT code, r²SCAN+rVV10 single point with Bader charges (22 atoms, 75 k-points): 41 s on 16 vCPUs (AMD EPYC)."]}}